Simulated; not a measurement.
{"material": "amorphous Zr₀.₆Sn₀.₄O₂ on GaN", "family": "amorphous insulators on GaN and silicon carbide", "design": {"channel": "GaN", "host": "Zr", "guest": "Sn", "share": 0.4, "nitrogen": 0}, "what": "one cell of amorphous Zr₀.₆Sn₀.₄O₂", "formula": "Sn14Zr21O70", "method": "Quenched from the melt with the learned potential PET-MAD, which also gave the vibrations, and relaxed with its cell in r²SCAN (our DFT code). The gap with vibrations is from one snapshot, so its difference from the gap at rest is noisy. A gap is at Γ. It passes over one filled level for every 20 anions, and up to as many empty ones that are spread over fewer than ten atoms. The optical permittivity is from r²SCAN in VASP.", "check_against_measurements": {"summary": "Barriers for holes were compared with 18 photoemission values from three groups, mostly of simple oxides on GaN. A change of insulator within one group's values was 0.63 eV off, against 1.03 eV for predicting no change, but among the metal oxides alone it was hardly better than predicting no change. Barriers for electrons failed the same check (1.6 eV off, no better than no change), and oxynitrides, the interface's own dipole and the other properties are unchecked.", "properties": {"barrier for holes": {"bar": "missed, with an error in a change of 0.63 eV, where 0.5 was allowed and predicting no change gives 1.03", "least_change_taken_as_resolved": "0.65 eV"}}, "failed": {"barrier for electrons": "an error in a change of 1.63 eV, against a bar of 0.50 and 1.60 for predicting no change"}}, "known_limit": "Against 12 measured cases on GaN and SiC, ten of this method's conduction edges were within about 0.8 eV, as often high as low. MgO's was about 3 eV too low, and that of an oxide of Al and Ti 1.5 eV too high. So a change in the barrier for electrons between insulators was no better than predicting none.", "caveats": ["By our own rule, a cell is partly crystallised if its cations' strongest Bragg peak is over half a perfect crystal's. Glassy ones have 0.15 to 0.4 of it, and some lie between.", "The hybrid's gaps of these glasses can miss those of real films by about 2 eV either way. Silica's is 9.9 eV against a measured 8.9 (Afanas'ev and Stesmans, 2000), and MgO's barriers on GaN are 2.3 eV for holes and 0.1 for electrons, against a measured 1.2 and 2.8 (Supardan and colleagues, 2019)."], "quench_ps": 13.8, "partly_crystallised": false, "density_g_cm3": 5.515, "optical_permittivity_zz": 4.176, "gap_ev": {"r2scan": 3.208, "hse06": 4.25, "dielectric_dependent_pbe0": 4.898, "dielectric_dependent_pbe0_with_vibrations": 4.771}, "cations": {"Sn": {"anions_around": 5.714, "median_bond_angstrom": 2.069}, "Zr": {"anions_around": 6.81, "median_bond_angstrom": 2.15}}, "largest_force_left_ev_angstrom": 0.042, "structure_from_learned_potential": {"lattice_angstrom": [[11.255, 0.0, 0.0], [0.0, 11.255, 0.0], [0.0, 0.0, 11.255]], "sites_fractional": [["Zr", 0.2618, 0.7126, 0.1675], ["O", 0.3332, 0.6594, 0.9996], ["Zr", 0.044, 0.8565, 0.7753], ["Zr", 0.5153, 0.1641, 0.7127], ["Sn", 0.8671, 0.0881, 0.7649], ["O", 0.3098, 0.4551, 0.4904], ["O", 0.4635, 0.2631, 0.3563], ["Zr", 0.3821, 0.0033, 0.9713], ["Zr", 0.8691, 0.4563, 0.4202], ["O", 0.8364, 0.2039, 0.0211], ["Zr", 0.5107, 0.6799, 0.002], ["O", 0.1403, 0.6694, 0.4654], ["O", 0.6899, 0.0022, 0.4946], ["O", 0.4728, 0.9422, 0.3982], ["O", 0.5785, 0.3051, 0.8247], ["O", 0.8216, 0.4895, 0.0525], ["O", 0.4032, 0.7719, 0.5722], ["Sn", 0.1581, 0.5017, 0.399], ["O", 0.8842, 0.1712, 0.6004], ["O", 0.1521, 0.3616, 0.7225], ["O", 0.9164, 0.7123, 0.0032], ["Zr", 0.1912, 0.5774, 0.8931], ["O", 0.8448, 0.8261, 0.4507], ["Sn", 0.752, 0.1711, 0.4731], ["Sn", 0.442, 0.64, 0.6837], ["O", 0.3175, 0.8925, 0.0976], ["Zr", 0.8364, 0.6062, 0.8645], ["O", 0.5234, 0.8621, 0.0012], ["O", 0.2313, 0.0244, 0.4765], ["O", 0.9561, 0.2485, 0.8051], ["O", 0.6972, 0.1076, 0.2906], ["O", 0.3008, 0.8219, 0.3134], ["O", 0.5369, 0.5053, 0.2747], ["O", 0.0123, 0.0257, 0.8517], ["Sn", 0.3227, 0.3827, 0.6577], ["O", 0.0869, 0.7275, 0.2077], ["O", 0.9081, 0.7274, 0.7408], ["Zr", 0.9794, 0.5848, 0.127], ["Sn", 0.7349, 0.0948, 0.1103], ["O", 0.7506, 0.5249, 0.2946], ["O", 0.4948, 0.7273, 0.8213], ["O", 0.0694, 0.8826, 0.4111], ["Sn", 0.7856, 0.7261, 0.599], ["Sn", 0.7797, 0.9511, 0.3417], ["O", 0.5549, 0.0473, 0.1181], ["Zr", 0.9832, 0.731, 0.3693], ["O", 0.905, 0.068, 0.4067], ["O", 0.8426, 0.9569, 0.1737], ["Sn", 0.4456, 0.3444, 0.9449], ["O", 0.7975, 0.4253, 0.8431], ["O", 0.6481, 0.8473, 0.2559], ["O", 0.1116, 0.26, 0.9781], ["O", 0.1032, 0.1525, 0.6424], ["Zr", 0.0309, 0.0208, 0.5295], ["Zr", 0.6308, 0.8992, 0.8513], ["O", 0.0406, 0.3905, 0.4816], ["O", 0.0099, 0.5201, 0.905], ["O", 0.7489, 0.9559, 0.9757], ["O", 0.6291, 0.7211, 0.4776], ["O", 0.357, 0.2613, 0.7966], ["Zr", 0.9264, 0.343, 0.9693], ["O", 0.2898, 0.5742, 0.2884], ["O", 0.6445, 0.2488, 0.6039], ["O", 0.5004, 0.4738, 0.6589], ["Zr", 0.7815, 0.7996, 0.0839], ["Sn", 0.478, 0.1986, 0.1855], ["O", 0.37, 0.0769, 0.2585], ["O", 0.8424, 0.4046, 0.6046], ["O", 0.4911, 0.0169, 0.829], ["O", 0.5463, 0.4886, 0.9972], ["O", 0.7156, 0.592, 0.7054], ["Zr", 0.3826, 0.1042, 0.4466], ["O", 0.3844, 0.3549, 0.1439], ["Sn", 0.9991, 0.3128, 0.6369], ["Sn", 0.3875, 0.4217, 0.3178], ["O", 0.39, 0.2339, 0.5811], ["Sn", 0.5567, 0.8825, 0.5412], ["O", 0.1448, 0.7422, 0.8624], ["Zr", 0.2362, 0.8317, 0.475], ["O", 0.6265, 0.2819, 0.1224], ["O", 0.7856, 0.3116, 0.3822], ["O", 0.7063, 0.7311, 0.9167], ["Zr", 0.1895, 0.3729, 0.1018], ["O", 0.4018, 0.1807, 0.0138], ["O", 0.0093, 0.3959, 0.1259], ["Zr", 0.6278, 0.6664, 0.2997], ["O", 0.9194, 0.9497, 0.656], ["O", 0.1394, 0.8802, 0.6353], ["O", 0.885, 0.6195, 0.498], ["O", 0.2089, 0.3615, 0.2881], ["O", 0.2445, 0.0322, 0.8677], ["O", 0.6619, 0.6513, 0.1176], ["O", 0.6954, 0.0676, 0.7728], ["Sn", 0.6664, 0.4566, 0.1396], ["O", 0.665, 0.8371, 0.678], ["O", 0.2866, 0.4249, 0.9487], ["Zr", 0.1512, 0.1725, 0.8234], ["O", 0.4733, 0.0302, 0.5973], ["O", 0.4642, 0.7207, 0.1927], ["O", 0.1579, 0.5564, 0.0834], ["Zr", 0.4582, 0.9053, 0.222], ["O", 0.2923, 0.5552, 0.7323], ["O", 0.8595, 0.7176, 0.2301], ["Zr", 0.6848, 0.4093, 0.705], ["O", 0.0017, 0.5407, 0.3117]]}, "structure_after_r2scan": {"lattice_angstrom": [[10.998, -0.098, -0.027], [-0.098, 11.205, 0.108], [-0.027, 0.108, 11.48]], "sites_fractional": [["Zr", 0.2545, 0.71, 0.1571], ["O", 0.3234, 0.6636, 0.9912], ["Zr", 0.0507, 0.8563, 0.7662], ["Zr", 0.5097, 0.1624, 0.7205], ["Sn", 0.8714, 0.085, 0.7698], ["O", 0.3205, 0.4594, 0.4918], ["O", 0.4728, 0.2675, 0.3592], ["Zr", 0.3892, 0.005, 0.9812], ["Zr", 0.8735, 0.4423, 0.4192], ["O", 0.8295, 0.1964, 0.0047], ["Zr", 0.5042, 0.6841, 0.0057], ["O", 0.1392, 0.6741, 0.4675], ["O", 0.6664, 0.0112, 0.4728], ["O", 0.4326, 0.9252, 0.4186], ["O", 0.5778, 0.305, 0.8271], ["O", 0.8194, 0.4927, 0.0346], ["O", 0.3956, 0.7702, 0.5843], ["Sn", 0.1684, 0.5059, 0.4027], ["O", 0.8896, 0.1713, 0.6057], ["O", 0.1554, 0.3716, 0.7254], ["O", 0.9242, 0.7021, 0.0091], ["Zr", 0.1907, 0.57, 0.8894], ["O", 0.837, 0.8248, 0.4432], ["Sn", 0.7506, 0.1704, 0.491], ["Sn", 0.4528, 0.6398, 0.6876], ["O", 0.312, 0.8976, 0.1007], ["Zr", 0.842, 0.6013, 0.862], ["O", 0.5255, 0.8626, 0.9924], ["O", 0.2268, 0.0404, 0.4719], ["O", 0.9595, 0.2463, 0.8065], ["O", 0.6942, 0.1135, 0.2629], ["O", 0.2855, 0.8152, 0.3059], ["O", 0.5633, 0.5143, 0.2889], ["O", 0.0154, 0.0179, 0.8522], ["Sn", 0.3272, 0.3856, 0.6592], ["O", 0.0755, 0.7293, 0.2072], ["O", 0.9128, 0.7217, 0.7258], ["Zr", 0.9628, 0.5699, 0.1438], ["Sn", 0.7329, 0.0816, 0.0943], ["O", 0.7929, 0.502, 0.2569], ["O", 0.4989, 0.7326, 0.8202], ["O", 0.0696, 0.8909, 0.4118], ["Sn", 0.7798, 0.7235, 0.5952], ["Sn", 0.773, 0.9611, 0.3351], ["O", 0.5474, 0.0434, 0.1072], ["Zr", 0.9913, 0.7391, 0.3638], ["O", 0.8959, 0.0734, 0.4129], ["O", 0.8382, 0.9492, 0.1713], ["Sn", 0.4519, 0.3427, 0.9527], ["O", 0.7986, 0.4222, 0.8382], ["O", 0.6334, 0.8439, 0.2798], ["O", 0.111, 0.2616, 0.9822], ["O", 0.1108, 0.1552, 0.6504], ["Zr", 0.0357, 0.0284, 0.5326], ["Zr", 0.6289, 0.8948, 0.8445], ["O", 0.0466, 0.3888, 0.4853], ["O", 0.0116, 0.5091, 0.8904], ["O", 0.7557, 0.9502, 0.967], ["O", 0.617, 0.7186, 0.4888], ["O", 0.353, 0.2603, 0.8006], ["Zr", 0.9272, 0.3409, 0.9661], ["O", 0.2949, 0.5773, 0.2865], ["O", 0.6443, 0.2472, 0.6135], ["O", 0.505, 0.4731, 0.6581], ["Zr", 0.789, 0.7935, 0.0735], ["Sn", 0.4906, 0.1989, 0.1914], ["O", 0.3854, 0.0762, 0.27], ["O", 0.8489, 0.4077, 0.6039], ["O", 0.4892, 0.0168, 0.8313], ["O", 0.5457, 0.4977, 0.9929], ["O", 0.7143, 0.592, 0.7064], ["Zr", 0.3877, 0.1126, 0.4528], ["O", 0.3922, 0.3615, 0.1546], ["Sn", 0.0052, 0.315, 0.6428], ["Sn", 0.4007, 0.4295, 0.3191], ["O", 0.3895, 0.2366, 0.5863], ["Sn", 0.5496, 0.8803, 0.5434], ["O", 0.1411, 0.7343, 0.8505], ["Zr", 0.2469, 0.8443, 0.4719], ["O", 0.6182, 0.2943, 0.1018], ["O", 0.7638, 0.3094, 0.3916], ["O", 0.7127, 0.7274, 0.9154], ["Zr", 0.1909, 0.3729, 0.1103], ["O", 0.3945, 0.1859, 0.0257], ["O", 0.0009, 0.3872, 0.1291], ["Zr", 0.6834, 0.6649, 0.3205], ["O", 0.9208, 0.9517, 0.6551], ["O", 0.1462, 0.888, 0.6276], ["O", 0.8203, 0.6084, 0.4607], ["O", 0.2118, 0.3643, 0.2935], ["O", 0.2472, 0.0345, 0.8765], ["O", 0.661, 0.659, 0.1273], ["O", 0.6961, 0.0657, 0.7697], ["Sn", 0.6646, 0.4662, 0.1329], ["O", 0.6683, 0.8428, 0.673], ["O", 0.29, 0.4236, 0.9585], ["Zr", 0.1592, 0.1759, 0.8316], ["O", 0.4744, 0.0323, 0.6003], ["O", 0.447, 0.7242, 0.1736], ["O", 0.1483, 0.5529, 0.0857], ["Zr", 0.4459, 0.8956, 0.2377], ["O", 0.3017, 0.5531, 0.7389], ["O", 0.849, 0.7184, 0.2374], ["Zr", 0.6854, 0.4074, 0.7047], ["O", 0.0084, 0.5428, 0.3221]]}, "run_times": ["r²SCAN and HSE06 on the channel's crystal in our DFT code (4 atoms): 11 s on 16 vCPUs (Intel Xeon).", "melt, quench and vibrations of the glass with PET-MAD, 6 runs (105 atoms): 2,635 to 2,782 s each on 4 vCPUs (AMD EPYC).", "r²SCAN relaxation of the glass in our DFT code, 6 runs (105 atoms): 156 to 496 s each on 16 vCPUs (AMD EPYC, Intel Xeon).", "levels of the glass in our DFT code, once with HSE06 and twice with dielectric-dependent PBE0, 6 runs (105 atoms): 268 to 823 s each on 16 vCPUs (AMD EPYC, Intel Xeon).", "melt and quench of the insulator on the channel with PET-MAD, 10 runs (282 atoms): 1,412 to 3,982 s each on 16 vCPUs (AMD EPYC).", "r²SCAN relaxation of the stack in our DFT code, 10 runs (372 atoms): 296 to 666 s each on 16 vCPUs (AMD EPYC, Intel Xeon)."]}